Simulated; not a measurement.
{"property": "binding of a point defect to a dislocation", "host": "InP", "host_structure": "zinc-blende", "dislocation": "perfect screw dislocation", "burgers_vector": "1/2⟨110⟩, 4.18 Å long", "line": "⟨110⟩", "form": "glide set, reconstructed with a double period, which in r²SCAN lies 0.01 eV/Å above the lowest form found", "defect": "interstitial Be", "series": ["Interstitials at the perfect screw dislocation (glide set) in InP, by defect", "Interstitial Be at the dislocations of InP, by dislocation"], "definition": "The defect's energy in the perfect crystal less that at its best place found at the core, each over the same cell without it, so that a positive value means attraction. The defect is defined by the atoms added and removed, and may take any shape. The main value has the Fermi level at the middle of each method's own gap, and on each side the charge that HSE06 makes stable there, among those found. The cores' own bands keep their filling.", "cell": "A periodic cell of 576 atoms, 16.7 Å long along the line, has two straight dislocations of opposite sign. Each lies 20 Å from the nearest other, and the cell was strained to cancel its mean stress, except along the line. They were begun undissociated, and the cell is too small for widely split partials. One dislocation takes the defect.", "method": "Plane-wave PAW DFT in our DFT code, at 0 K, with no vibrations or spin–orbit coupling. Every run has a cutoff of 330 eV (the middle of its fade, and below the program's default for many elements) and Gaussian smearing of 0.01 eV. r²SCAN relaxed the structures, at its own lattice. The values in HSE06 and a dielectric-dependent r²SCAN hybrid (10.3% exact exchange, which is 1/ε∞ in r²SCAN) are single points on those. Each supercell's energy follows our DFT code's search for lower electronic states, magnetic ones included. The reference is a perfect supercell of 576 atoms with the same length along the line. Forces are under 0.02 eV/Å, at the k-point (¼, ¼, ¼). Charged cells have Kumagai and Oba's correction, with r²SCAN's static permittivity (a mean of 12.7), and the two cells are aligned by the potential at the atoms farthest from the cores. A charge counts only where our own test finds its carriers bound to the defect, and not spread through the cell or along a core. A carrier that only a hybrid's own relaxation would trap is missed.", "search": "At the core the learned potential PET-MAD made 96 relaxations, from unlike hollows and other places and from random leaps. At each charge of the main search another learned potential relaxed 76 starts. In 112 more in all, the interstitial had changed places with a near atom. DFT relaxed 24 structures: the lowest of those, and at other charges its own lowest and some with a bond opened. The perfect crystal was searched likewise, with 6 in DFT.", "known_errors": "This kind of calculation missed its small check against measurements. In Si, r²SCAN binds neutral O 44% and neutral B 90% more strongly than measured, and neutral Au 53% more weakly, though measurements average over sites. A weaker check of sites, mostly against images of nitride alloys, passed with 9 of 10: in eight cases in GaN, AlN and diamond (four from one experiment) r²SCAN puts the solute on the observed side of the core, as its size alone would, and in GaN it picks the dislocation that gathers more Al, but not the one that gathers more Mg. Binding energies in other hosts, and the charge levels, are unchecked. In 15 repeats, a cell with 1.8 times the atoms changed r²SCAN's binding by 0.025 eV (3%) on average, and by up to 0.08 eV (20%) for a charged dopant in GaAs. In 5, a longer line changed it by 0.016 eV (1%) on average. In 29 random cases, two searches from different seeds, one twice as wide and neither with exchanges of atoms, gave main values within 0.05 eV in 25. For a vacancy and an interstitial in SiC they differed by 0.6 and 0.7 eV (19 and 66%). In 6 cases the energy at some charge differed by over 0.1 eV, so the other charges and the levels are less sure. On 67 bindings in 14 semiconductors, r²SCAN in VASP differed by 0.024 eV (2%) on average, and at most by 0.18 eV (43%), for Cu in InP. That leaves out five in which VASP ended in another spin state, and those in which it gave no value. In 58 tests of r²SCAN, PBEsol and RPBE on small cells, these settings gave forces within 0.5% of those at 600 eV with the default cores.", "charge": {"at_the_core": 0, "in_the_perfect_crystal": 2}, "binding_energy_eV": {"r²SCAN": 1.6, "HSE06": 1.49, "dielectric-dependent r²SCAN hybrid": 1.69}, "agreement": "All find attraction. They span 0.20 eV, or 13% of their mean size.", "by_charge": {"+2": {"r²SCAN at the core": "3 P at 2.10–2.17 Å, 0.0 μB", "r²SCAN in the perfect crystal": "3 P at 2.22 Å, 0.0 μB", "binding_eV": {"r²SCAN": 1.29, "HSE06": 1.45}}, "+1": {"r²SCAN at the core": "3 P at 2.09–2.17 Å, 1.0 μB", "r²SCAN in the perfect crystal": "3 P at 2.25 Å, 1.0 μB, and metastable, as freeing carriers to a band gains 0.12 eV"}, "0": {"r²SCAN at the core": "2 P at 1.97 Å, 0.0 μB", "r²SCAN in the perfect crystal": "leaves electrons in a band"}, "−2": {"r²SCAN at the core": "changes the other dislocation's bonds, probably by passing carriers to it", "r²SCAN in the perfect crystal": "not calculated"}}, "charge_levels": {"about": "Transitions between the charges that count, in eV above the perfect crystal's valence edge, so with no shallow, hydrogen-like ones. HSE06 has only the charges that r²SCAN makes stable, or nearly so, in or near its gap, at the core or in the crystal. The core's are given only within the window in which the clean core stays neutral, as judged by the clean array's bands and by opening a bond to trap two carriers.", "r²SCAN": {"crystal's_gap": 1.03, "in_the_perfect_crystal": "none found", "window": [0.25, 0.93], "at_the_core": {"+2/0": 0.36}, "binding_eV_with_the_Fermi_level_at_the_window's_ends": [1.29, 2.43]}, "HSE06": {"crystal's_gap": 1.36, "in_the_perfect_crystal": "none found", "window": [0.55, 1.25], "at_the_core": {"+2/0": 0.66}, "binding_eV_with_the_Fermi_level_at_the_window's_ends": [1.45, 2.63]}}, "by_place": {"about": "r²SCAN's binding at each unlike place that it relaxed, with the charge +2 there and in the perfect crystal. It leaves out 1 where the defect didn't hold that charge or the other dislocation changed, which may be lower.", "columns": ["x from the core's middle (Å)", "y", "the clean site's volume (% over the crystal's)", "nearest atoms", "binding (eV)"], "rows": [[-0.7, -0.2, 3.9, "3 P at 2.10–2.17 Å", 1.29], [-1.6, 1.1, 3.1, "3 P at 2.09–2.16 Å", 1.12], [0.4, -0.3, 1.5, "2 P at 1.99–2.01 Å", 1.12], [1.3, -0.3, -1.1, "3 P at 2.09–2.37 Å", 1.08], [-1.7, 0.8, 3.1, "4 P at 2.22–2.34 Å", 0.95], [-1.5, 1.0, 1.0, "3 P at 2.12–2.20 Å", 0.79], [4.0, 2.1, 2.2, "3 P at 2.14–2.21 Å", 0.34]]}, "structures_in_r²SCAN": {"about": "Of the main states. Atoms are given in Å from the guest, with z along the line, and at the core y normal to {111}. The crystal's nearest neighbours are 2.56 Å apart. An interstitial's clean site is the six nearest atoms of the clean cell. A Löwdin charge depends on its basis, and suits only a comparison of the two places.", "clean_core": {"period_ang": 8.35, "in_8.35_ang_of_line": {"rings_of_3_4_5_or_7_atoms": {"5": 4, "7": 8}, "atoms_without_their_four_usual_neighbours": {"In bonded to 1 In and 3 P": 2, "P bonded to 3 In and 1 P": 2}}, "shortest_and_longest_bonds_ang": {"In–P": [2.52, 2.69], "P–P": [2.26, 2.26], "In–In": [2.95, 2.95]}, "least_and_greatest_bond_angle_deg": [90, 128]}, "at_the_core": {"ang_from_the_core's_middle": 0.2, "clean_site's_Voronoi_volume_percent_over_the_crystal's": 2.3, "electron's_potential_energy_at_the_clean_site_over_the_far_atoms'_eV": -0.13, "nearest_atoms": "2 P at 1.97 Å", "host_atoms_that_moved_over_0.3_bonds": 2, "Lowdin_charge_e": 1.35, "moment_added_to_the_cell_muB": 0.0, "atoms": ["Be 0.00 0.00 0.00", "P 0.26 -0.18 1.95", "P 0.25 -0.18 -1.95", "In 2.55 0.90 -1.71", "In 0.07 -2.71 1.70", "In -1.62 1.10 3.01", "In -1.58 1.16 -3.02", "In 2.51 0.88 2.51", "In 0.07 -2.66 -2.51", "P 3.70 -0.01 0.37", "P 1.31 -3.48 -0.38", "P -3.70 0.15 -1.83", "P -1.43 3.44 1.81", "P -2.36 -3.29 1.00", "P 2.25 3.37 -0.99", "In -3.61 -2.37 -1.22", "In 3.69 -2.56 -0.03", "In 0.96 4.24 1.23", "P -3.87 0.07 2.44"]}, "in_the_perfect_crystal": {"nearest_atoms": "3 P at 2.22 Å", "host_atoms_that_moved_over_0.3_bonds": 0, "Lowdin_charge_e": 1.46, "moment_added_to_the_cell_muB": 0.0, "charge_correction_eV": 0.22, "atoms": ["Be 0.00 0.00 0.00", "P 1.92 0.99 -0.51", "P -0.30 -2.14 -0.51", "P -1.41 0.99 1.40", "In 2.28 -1.61 -0.56", "In 0.98 2.07 1.70", "In -1.63 -1.61 1.70", "P -1.55 1.10 -2.69", "In 0.85 1.96 -2.70", "In -1.56 -1.46 -2.70", "In -2.77 1.96 -0.62", "P -0.30 -2.37 3.69", "P 2.13 1.07 3.69", "P 3.35 -2.37 1.59", "In 2.11 -1.49 3.65"]}}, "run_times": ["r²SCAN relaxation of the host alone in the dipole's cell, with a search for lower electronic states, in our DFT code (576 atoms): 54 s on one H200.", "a search of a defect's sites and shapes, with the learned potential PET-MAD, 2 runs (576 atoms): 192 to 640 s each on 16 vCPUs (AMD EPYC, Intel Xeon).", "r²SCAN relaxation of the defect in the dipole's cell, with a search for lower electronic states, in our DFT code, 24 runs (577 atoms): 49 to 226 s each on one H100.", "relaxations with a learned potential, and not DFT, 11 runs (577 atoms): 6 to 28 s each on one shared H100.", "r²SCAN relaxation of the host after the guest has left, in the dipole's cell, with a search for lower electronic states, in our DFT code, 5 runs (576 atoms): 60 to 86 s each on one H100.", "HSE06 single point of the defect in the dipole's cell, with a search for lower electronic states, in our DFT code, 2 runs (577 atoms): 124 to 126 s each on one H100.", "HSE06 single point of the host alone in the dipole's cell, with a search for lower electronic states, in our DFT code (576 atoms): 109 s on one H200.", "r²SCAN relaxation of carriers that the clean core traps, in the dipole's cell, with a search for lower electronic states, in our DFT code, 3 runs (576 atoms): 59 to 450 s each on one H200.", "r²SCAN relaxation of carriers that the clean core traps, in the dipole's cell, with a search for lower electronic states, in our DFT code (576 atoms): 65 s on one H100.", "HSE06 single point of carriers that the clean core traps, in the dipole's cell, with a search for lower electronic states, in our DFT code, 2 runs (576 atoms): 107 to 114 s each on one H200.", "dielectric-dependent r²SCAN hybrid single point of the defect in the dipole's cell, with a search for lower electronic states, in our DFT code (577 atoms): 170 s on one H100.", "dielectric-dependent r²SCAN hybrid single point of the host alone in the dipole's cell, with a search for lower electronic states, in our DFT code (576 atoms): 151 s on one H100.", "r²SCAN relaxation of the host alone in the perfect supercell, with a search for lower electronic states, in our DFT code (576 atoms): 46 s on one H100.", "r²SCAN relaxation of the defect in the perfect supercell, with a search for lower electronic states, in our DFT code, 6 runs (577 atoms): 51 to 409 s each on one H100.", "HSE06 single point of the defect in the perfect supercell, with a search for lower electronic states, in our DFT code, 2 runs (577 atoms): 123 to 148 s each on one H100.", "HSE06 single point of the host alone in the perfect supercell, with a search for lower electronic states, in our DFT code (576 atoms): 111 s on one H200.", "dielectric-dependent r²SCAN hybrid single point of the defect in the perfect supercell, with a search for lower electronic states, in our DFT code (577 atoms): 166 s on one H100.", "dielectric-dependent r²SCAN hybrid single point of the host alone in the perfect supercell, with a search for lower electronic states, in our DFT code (576 atoms): 148 s on one H200."]}